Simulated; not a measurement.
{"formula": "PdSe2", "space_group": "Pbca", "property": "the electronic and static permittivities, Born charges and optical vibrations at Γ", "method": {"name": "the dielectric response, starting from the crystal as relaxed in BLYP", "program": "our DFT code", "run_in": "BLYP", "as_run": ["Our DFT code calculated the response to a field and the vibrations at Γ by perturbation theory in BLYP, for the relaxed crystal. The k-mesh may be coarse for the vibrations. It wasn't refined further, since a small error in their forces would change the static permittivity by under 4%."], "by_quantity": ["birefringence: BLYP, of the electrons alone, at long wavelengths; in size", "refractive index: BLYP, of the electrons alone, at long wavelengths"], "in_general": "Perturbation theory gives the electronic permittivity and, except in most magnets, the Born charges. Where it can't take the ground state's functional, another stands in. Harmonic vibrations give the ions' part. Against measurements, r²SCAN's electronic permittivity was typically 5% off (HSE06's 2%), at worst 31% high or 66% low, and the top frequency 3%. Across 120 crystals, r²SCAN's static permittivity was typically 4% off below 20, and 21% above. Our DFT code gives the electrons' response and force constants. A repeat uses VASP. Our own scripts take slopes where runs give only forces or Berry phases, impose symmetry and sum rules, find the modes, and apply Gonze and Lee's formulas.", "caveats": ["In our tests r²SCAN's ε∞ was 7% above measurement in GaAs, but 29% in Cu₂O, whose band edge has d states."]}, "notes": ["Our DFT code calculated the response to a field and the vibrations at Γ by perturbation theory in BLYP, for the relaxed crystal. The k-mesh may be coarse for the vibrations. It wasn't refined further, since a small error in their forces would change the static permittivity by under 4%."], "caution": "Some of these results are doubtful; see the notes after them.", "values": {"electronic_permittivity": 5.95, "static_permittivity": 6.4, "refractive_index": 2.439, "birefringence": 1.633, "lowest_optical_vibration_at_Γ_in_cm⁻¹": 0, "highest_vibration_at_Γ_without_the_longitudinal_shift_in_cm⁻¹": 238, "highest_vibration_at_Γ_with_the_longitudinal_shift_in_cm⁻¹": 238}, "structure": {"cell": {"a": 5.888, "b": 6.043, "c": 18.157}, "sites": [["Pd", "4a", 0, 0, 0], ["Se", "8c", 0.1119, 0.1201, 0.4594]], "relaxed_in": "BLYP", "starting_structure": "a measured one from the Crystallography Open Database"}, "notes_on_the_results": {"notes": ["Electronic permittivity ε∞, with the ions held: 7.80 along a, 8.43 along b and 1.62 along c, with a mean of 5.95. Well below the gap and above the vibrations, the mean gives a refractive index of 2.439, and the birefringence is 1.633. Light that passes straight through the layers has indices of 2.794 and 2.904, which differ by 0.110. In BLYP, whose gaps are usually too narrow, the least direct gap is only 1.37 eV, so the index and the figures that follow from it may be too large. In our tests r²SCAN's ε∞ was 7% above measurement in GaAs, but 29% in Cu₂O, whose band edge has d states.", "Born charges in e, as means over directions: Pd −0.67 (principal values −1.14, −0.86 and −0.02), Se +0.34 (principal values −0.38, +0.03 and +1.35).", "Static permittivity, with the ions free and the cell held: 8.41 along a, 9.06 along b and 1.62 along c, with a mean of 6.36. For a field straight across the layers it is 1.62. Of the 0.41 that the ions add to the mean, 0.16 comes from the vibration at 115 cm⁻¹ (kinetic energy 62% Se and 38% Pd), 0.10 from that at 128 cm⁻¹ (50% Se and 50% Pd) and 0.06 from that at 91 cm⁻¹ (88% Se and 12% Pd). The polar vibrations' mean frequency, weighted by what each adds and taken over inverse squares, is 120 cm⁻¹. That leaves out those under 91 cm⁻¹, which together add only 0.01.", "Optical vibrations at Γ, without the longitudinal shift, run from 0 to 238 cm⁻¹, and number 33. The lowest one's kinetic energy is 60% Se and 40% Pd, and the highest one's 100% Se. With the field that a long polar wave brings, the polar vibrations reach 228 cm⁻¹ at most, so the highest frequency is still the 238 of one that isn't polar.", "The lowest frequency is too near zero to tell whether the crystal would distort, since for such a vibration a real one under 20 cm⁻¹ can't be told from an imaginary one."], "on_the_method": {"caveats": ["In BLYP, whose gaps are usually too narrow, the least direct gap is only 1.37 eV, so the index and the figures that follow from it may be too large.", "The lowest frequency is too near zero to tell whether the crystal would distort, since for such a vibration a real one under 20 cm⁻¹ can't be told from an imaginary one.", "Its layers, chains or molecules are all but unbound in this functional, so its volume probably depends on where the relaxation stopped."]}}, "run_times": {"this_calculation": ["Our DFT code, BLYP DFPT Γ-point phonons, permittivity and Born charges with their ground state (12 atoms, 40 k-points, further k-points of its own for the field's response): 6.5 min on 16 vCPUs (AMD EPYC)."]}}